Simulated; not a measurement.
{"formula": "BaAg2SiSe4", "space_group": "I-42m", "property": "quasiparticle band gap", "method": {"name": "G₀W₀ from r²SCAN with the DFT code's correction for the incomplete basis, without phonons or spin–orbit coupling, but for the values that name the coupling", "program": "The DFT code, with the basis correction from", "known_error": "In our tests on 29 compounds of Ag, G₀W₀ from r²SCAN with the basis correction and the self-energy's diagonal alone missed 16 measured band gaps by 0.2 eV on average (by 7% in the median) and by 0.4 at worst, and was too wide in 4 and too narrow in 12. It lay from 0.27 eV below to 0.70 eV above the 13 measured optical gaps, which excitons can lower, and differed from them by 9% in the median. Spin–orbit coupling was included in those tests."}, "notes": ["For the gap with spin–orbit coupling, each band edge is moved as the coupling moves it in r²SCAN.", "Coordinates of k are in the reciprocal axes of the conventional cell."], "values": {"band_gap_eV": 1.51, "gap_type": "indirect", "valence_top_at": "zone-boundary point k = (0, 0, 1)", "conduction_bottom_at": "Γ", "least_direct_gap_eV": 2.29, "least_direct_gap_at": "zone-boundary point k = (0, 0, 1)", "numerical_error_eV": 0.25, "quasiparticle_weight_at_valence_top": 0.78, "quasiparticle_weight_at_conduction_bottom": 0.81, "gap_between_the_same_states_in_r²SCAN_eV": 0.71, "gap_between_the_same_states_with_bare_exchange_eV": 6.9, "band_gap_with_spin_orbit_eV": 1.51, "least_direct_gap_with_spin_orbit_eV": 2.29}, "measured": ["Measured: band gap 1.83 eV (tetragonal)."], "structure": {"cell": {"a": 7.073, "c": 8.221}, "sites": [["Ag", "4d", 0, 0.5, 0.25], ["Ba", "2a", 0, 0, 0], ["Si", "2b", 0, 0, 0.5], ["Se", "8i", 0.1887, 0.1887, 0.3458]], "relaxed_in": "r²SCAN+rVV10", "starting_structure": "a calculated one from the Open Quantum Materials Database"}, "ground_state": {"method": "r²SCAN+rVV10", "program": "dft", "energy_above_hull_meV_per_atom": 0, "band_gap_eV": 0.67, "magnetic_order": "none"}, "notes_on_the_results": {"notes": ["G₀W₀ starts from r²SCAN without rVV10, whose gap on this structure is 0.71 eV.", "On 64 k-points, with the screening and the empty bands cut off at 100 eV, G₀W₀'s gap is an unconverged 1.20 eV between the final edge states. Extrapolating the mesh, from 32 and 64 points, changes that by 0.00 eV. The DFT code's own correction for the incomplete basis, taken from two further runs on that finer mesh, one without it and one with it and with the program's own choice of bands and screening cutoff, changes it by +0.32 eV. The numerical error is about ±0.25 eV, mostly from the basis. The basis's share of that error isn't measured for this crystal, but is taken as 40% of the correction, and at least 0.25 eV.", "The compact d levels of Ag converge very slowly with the basis in GW, so where they form a band edge, the gap rests on the DFT code's correction for that basis, and may be off by a few tenths of an eV.", "Spin–orbit coupling changes r²SCAN's gap by under 0.02 eV.", "As is usual, this G₀W₀ takes only the self-energy's diagonal, and linearises the quasiparticle equation. The weights Z are from the runs without the basis correction.", "The DFT code gives the quasiparticle levels and their correction for the basis, and our own scripts extrapolate them in k-points and interpolate them onto a denser mesh of k-points."]}, "run_times": {"this_property": ["G₀W₀@r²SCAN quasiparticle energies with their ground state (8 atoms, 32 k-points, 525 bands, 100 eV screening cutoff): 37 s on 4 vCPUs (AMD EPYC).", "G₀W₀@r²SCAN quasiparticle energies with their ground state (8 atoms, 4×4×4 k-mesh, 525 bands, 100 eV screening cutoff): 19 s on 16 vCPUs (AMD EPYC).", "r²SCAN+rVV10 single point with band energies (8 atoms, 5×5×5 k-mesh, bands at 8 k-points): 10 s on 4 vCPUs (AMD EPYC 9R45).", "G₀W₀@r²SCAN quasiparticle energies without the basis correction, with their ground state (8 atoms, 4×4×4 k-mesh, 525 bands, 100 eV screening cutoff): 2.8 min on 4 vCPUs (Intel Xeon).", "G₀W₀@r²SCAN quasiparticle energies with the basis correction, with their ground state (8 atoms, 4×4×4 k-mesh, 328 bands, 100 eV screening cutoff): 2.4 min on 4 vCPUs (Intel Xeon).", "r²SCAN single point, 2 runs (8 atoms): 7 s (75 k-points) and 13 s (192 k-points) on 4 vCPUs (AMD EPYC).", "r²SCAN single point with band energies, 2 runs (8 atoms, 5×5×5 k-mesh): 11 s (bands at 6 k-points) and 25 s (bands at 66 k-points) on 4 vCPUs (AMD EPYC).", "r²SCAN+SOC single point with band energies (8 atoms, 72 k-points, with a search for the band edges over many further k-points): 20 s on 16 vCPUs (AMD EPYC).", "Together these used 38 vCPU-minutes."]}}